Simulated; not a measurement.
{"formula": "MnFe4", "space_group": "Fmmm", "property": "plasma frequency and Fermi velocity", "method": {"name": "r²SCAN", "program": "The DFT code and BoltzTraP2 26.3.1", "known_error": "In our tests on 28 metals, its plasma frequencies missed the measured ones by 13% in the median and were mostly too high, most of all in the magnets Fe and FeSn, at 1.7 and 2.6 times the measured."}, "notes": ["BoltzTraP2 interpolated the bands from 867 irreducible k-points. The sums over the Fermi surface are at 300 K, without spin–orbit coupling. The plasma frequency is Drude's, unscreened. All electrons are taken to have one mean free path λ, which isn't calculated. Correlations that make electrons heavier are left out.", "These are the figures of the magnetic order that is given, and can change much with that order.", "The remaining notes are on the crystal's structure and ground state.", "r²SCAN puts the magnetic metals Cr, Fe and Co too low in energy beside many of their compounds, so one that has been made can seem unstable, most of all where that element is among its competing phases.", "r²SCAN can give a metal moments that are too large, or that the real one lacks, and can choose the wrong order."], "values": {"plasma_frequency_eV": 4.06, "rms_fermi_velocity_1e5_m_per_s": 3.16, "resistivity_times_mean_free_path_1e-16_ohm_m2": 11.4, "lowest_plasma_frequency_eV": 1.35, "highest_plasma_frequency_eV": 4.89, "resistivity_times_mean_free_path_along_best_axis_1e-16_ohm_m2": 7.21, "resistivity_times_mean_free_path_along_worst_axis_1e-16_ohm_m2": 73.9}, "structure": {"cell": {"a": 2.98, "b": 4.047, "c": 20.065}, "sites": [["Mn", "4a", 0, 0, 0], ["Fe", "8i", 0, 0, 0.2004], ["Fe", "8i", 0, 0, 0.3979]], "relaxed_in": "r²SCAN", "starting_structure": "a calculated one from the Materials Project"}, "ground_state": {"method": "r²SCAN", "program": "dft", "energy_above_hull_meV_per_atom": 86, "magnetic_order": "antiferromagnetic"}, "notes_on_the_results": {"notes": ["The plasma frequency is 4.89 eV along a, 4.85 along b and 1.35 along c, with a root mean square of 4.06.", "The resistivity times λ is 7.21 × 10⁻¹⁶ Ω m² along a, 8.93 along b and 73.9 along c, with a harmonic mean of 11.4."]}, "run_times": {"this_property": ["r²SCAN single point with band energies, 6 runs (10 atoms, 800 k-points, spin-polarised): from 33 s (bands at 141 k-points) to 53 s (bands at 433 k-points) on 16 vCPUs (AMD EPYC), summing to 4.6 min.", "BoltzTraP2, band interpolation and Boltzmann transport, 3 runs (10 atoms, 20 bands): from 9 s (141 irreducible k-points) to 14 s (867 irreducible k-points) on 4 vCPUs (AMD EPYC), summing to 33 s.", "Together these used 76 vCPU-minutes."]}}